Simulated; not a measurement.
{"formula": "SrCaB5O9Cl·H2O", "space_group": "P1", "property": "Pockels effect", "method": {"name": "r²SCAN perturbation theory for χ⁽²⁾, the Raman tensors, the Born charges and the vibrations at Γ, in a clamped cell at 0 K and at low optical frequency", "program": "The DFT code, with our own scripts for combining those by Veithen, Gonze and Ghosez's formula", "known_error": "In our tests on ten bulk crystals with gaps over 1.5 eV in r²SCAN, a main entry was typically 16% from the measured one and 0.6 to 1.3 times it, but three or four times off against films of AlN and GaN, and other entries were rougher."}, "notes": ["r is in Voigt's notation, with x along a and y in the plane of a and b. Symmetry gives the entries that aren't listed, and all change sign in the inverted crystal.", "Each largest value is over all polarisations of the light and directions of the field. The field's sense, which isn't given, is the one that makes r positive, and its parts' signs follow that.", "A field E changes the refractive index n by −n³rE/2.", "The groups that contain hydrogen are held in one orientation here. In a real crystal such groups often turn or are disordered, which can average their share of the effect away.", "The electrons' and the ions' parts are given for the six largest entries only.", "The remaining notes are on the crystal's structure and ground state.", "The gap in r²SCAN is typically 20 to 30% too narrow, by our tests."], "structure": {"cell": {"a": 6.384, "b": 6.463, "c": 6.602, "alpha": 76.87, "beta": 61.28, "gamma": 60.75}, "sites": [["Sr", "1a", -0.0085, 0.0192, -0.0017], ["Ca", "1a", 0.6705, 0.5347, 0.4598], ["H", "1a", 0.1168, 0.4171, 1.0094], ["H", "1a", 0.8805, 0.5882, -0.0495], ["B", "1a", 0.1889, 0.4231, 0.4506], ["B", "1a", 0.3235, 0.0135, 0.3416], ["B", "1a", 0.5355, 0.9667, 0.89], ["B", "1a", 0.569, 0.0933, 0.4929], ["B", "1a", 0.9751, 0.8628, 0.5511], ["O", "1a", 0.1272, 0.2626, 0.4169], ["O", "1a", 0.2232, 0.853, 0.5085], ["O", "1a", 0.3546, 0.9812, 0.1133], ["O", "1a", 0.4194, 0.3521, 0.4667], ["O", "1a", 0.4331, 0.0264, 0.7319], ["O", "1a", 0.5803, 0.9601, 0.3308], ["O", "1a", 0.8051, 0.8834, 0.8151], ["O", "1a", 0.829, 0.062, 0.4409], ["O", "1a", 0.9358, 0.4496, 0.0447], ["O", "1a", 0.9959, 0.6497, 0.4811], ["Cl", "1a", 0.4663, 0.4813, 0.9254]], "relaxed_in": "r²SCAN", "starting_structure": "a measured one from the Crystallography Open Database"}, "values": {"largest_r_pm_per_V": 5.3, "largest_n3r_pm_per_V": 24.5, "largest_n3r_over_the_permittivity_along_the_field_pm_per_V": 1.8, "of_the_largest_r": {"light_polarised": "at θ = 55° from z and φ = −45° from x", "field": "at θ = 81° from z and φ = −64° from x", "electrons_part_pm_per_V": 0.5, "ions_part_pm_per_V": 4.8, "clamped_permittivity_along_the_field": 16.3, "vibrations_that_give_most": [{"frequency_cm-1": 47, "part_pm_per_V": 3.99, "kinetic_energy": "63% on Sr, 16% on Cl and 15% on O"}]}, "of_the_largest_n3r_over_the_permittivity": {"light_polarised": "at θ = 53° from z and φ = −43° from x", "field": "at θ = 65° from z and φ = −25° from x", "refractive_index": 1.666, "r_pm_per_V": 4.07, "electrons_part_pm_per_V": 0.4, "ions_part_pm_per_V": 3.67, "clamped_permittivity_along_the_field": 10.4, "vibrations_that_give_most": [{"frequency_cm-1": 47, "part_pm_per_V": 2.51, "kinetic_energy": "63% on Sr, 16% on Cl and 15% on O"}, {"frequency_cm-1": 69, "part_pm_per_V": 0.75, "kinetic_energy": "46% on Cl and 39% on O"}]}, "r_pm_per_V": {"r42": 2.78, "r12": -2.43, "r62": 2.15, "r51": 1.4, "r32": -1.36, "r13": 1.23, "r41": -0.97, "r31": 0.96, "r23": 0.84, "r21": 0.63, "r33": -0.35, "r53": 0.32, "r52": -0.24, "r61": -0.22, "r63": -0.16, "r43": 0.09, "r11": 0.07, "r22": 0.02}, "electrons_parts_pm_per_V": {"r42": 0.21, "r12": 0.17, "r62": 0.25, "r51": 0.37, "r32": 0.07, "r13": 0.36}, "ions_parts_pm_per_V": {"r42": 2.57, "r12": -2.6, "r62": 1.9, "r51": 1.03, "r32": -1.43, "r13": 0.87}, "refractive_indices_for_light_polarised": {"at θ = 45° from z and φ = 65° from x": 1.651, "at θ = 46° from z and φ = −103° from x": 1.654, "at θ = 84° from z and φ = 161° from x": 1.682}}, "ground_state": {"method": "r²SCAN", "program": "dft", "energy_above_hull_meV_per_atom": 0, "magnetic_order": "none"}, "notes_on_the_results": {"notes": ["The electrons' response keeps r²SCAN's own gap, which is about 6.1 eV on its k-mesh, though a mesh can miss the band edges. The cell is clamped, as above its acoustic resonances, so the part that a piezoelectric strain adds is left out.", "An assumed error of 0.06 eV/Å² in the force constants could change the largest r by about 1.01 pm/V.", "The product n³r is largest for about the same light and field as r.", "An assumed error of 0.06 eV/Å² in the force constants could change the r in the largest n³r over the permittivity by about 0.73 pm/V."]}, "run_times": {"this_property": ["r²SCAN DFPT Raman tensors and χ⁽²⁾ with their ground state (20 atoms, 3×3×3 k-mesh, further k-points of its own for the field's response): 43 s on 16 vCPUs (AMD EPYC).", "r²SCAN DFPT Γ-point phonons, permittivity and Born charges with their ground state (20 atoms, 4×4×4 k-mesh, further k-points of its own for the field's response): 64 s on 16 vCPUs (Intel Xeon).", "Together these used 29 vCPU-minutes."]}}